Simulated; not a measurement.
{"formula": "C9H16O", "space_group": "P3_1", "property": "electric field gradients and quadrupole couplings", "method": {"name": "r²SCAN+rVV10", "program": "dft", "known_error": "In our tests on 74 crystals, 83 quadrupole couplings of various elements lay typically 10% from the measured ones, and within 25% four times in five, though small ones can be far off."}, "notes": ["The gradients are for atoms at rest. Vzz is the tensor's principal value of largest size. A coupling is the size of eQVzz/h, for the isotope's tabulated quadrupole moment Q (Stone, IAEA, INDC(NDS)-0833, 2021). A site's number counts its element's sites in the structure's order.", "Our tests had no ²H. Where water or a CH₃, NH₃ or NH₄ group turns, a measured coupling is an average, and can be far smaller.", "The remaining notes are on the crystal's structure and ground state.", "In a crystal of molecules, the gap in r²SCAN+rVV10 was typically 35 to 45% narrower than by G₀W₀ in our tests."], "caution": "Some of these results are doubtful; see the notes after them.", "values": {"sites": {"C1": {"Vzz_1e21_V_per_m2": -0.84, "asymmetry": 0.51}, "C2": {"Vzz_1e21_V_per_m2": -0.54, "asymmetry": 0.65}, "C3": {"Vzz_1e21_V_per_m2": -0.36, "asymmetry": 0.86}, "C4": {"Vzz_1e21_V_per_m2": 0.66, "asymmetry": 0.72}, "C5": {"Vzz_1e21_V_per_m2": 0.41, "asymmetry": 0.42}, "C6": {"Vzz_1e21_V_per_m2": -0.35, "asymmetry": 0.91}, "C7": {"Vzz_1e21_V_per_m2": 0.27, "asymmetry": 0.09}, "C8": {"Vzz_1e21_V_per_m2": -0.41, "asymmetry": 0.83}, "C9": {"Vzz_1e21_V_per_m2": 3.62, "asymmetry": 0.13}, "H1": {"Vzz_1e21_V_per_m2": 2.86, "asymmetry": 0.03, "isotope": "2H", "quadrupole_coupling_size_MHz": 0.198, "highest_NQR_line_MHz": 0.15}, "H2": {"Vzz_1e21_V_per_m2": 2.79, "asymmetry": 0.03, "isotope": "2H", "quadrupole_coupling_size_MHz": 0.193, "highest_NQR_line_MHz": 0.146}, "H3": {"Vzz_1e21_V_per_m2": 2.77, "asymmetry": 0.03, "isotope": "2H", "quadrupole_coupling_size_MHz": 0.191, "highest_NQR_line_MHz": 0.145}, "H4": {"Vzz_1e21_V_per_m2": 2.79, "asymmetry": 0.03, "isotope": "2H", "quadrupole_coupling_size_MHz": 0.193, "highest_NQR_line_MHz": 0.146}, "H5": {"Vzz_1e21_V_per_m2": 2.77, "asymmetry": 0.01, "isotope": "2H", "quadrupole_coupling_size_MHz": 0.192, "highest_NQR_line_MHz": 0.144}, "H6": {"Vzz_1e21_V_per_m2": 2.85, "asymmetry": 0.03, "isotope": "2H", "quadrupole_coupling_size_MHz": 0.197, "highest_NQR_line_MHz": 0.149}, "H7": {"Vzz_1e21_V_per_m2": 2.76, "asymmetry": 0.02, "isotope": "2H", "quadrupole_coupling_size_MHz": 0.19, "highest_NQR_line_MHz": 0.144}, "H8": {"Vzz_1e21_V_per_m2": 2.78, "asymmetry": 0.02, "isotope": "2H", "quadrupole_coupling_size_MHz": 0.192, "highest_NQR_line_MHz": 0.145}, "H9": {"Vzz_1e21_V_per_m2": 2.74, "asymmetry": 0.03, "isotope": "2H", "quadrupole_coupling_size_MHz": 0.19, "highest_NQR_line_MHz": 0.143}, "H10": {"Vzz_1e21_V_per_m2": 2.78, "asymmetry": 0.02, "isotope": "2H", "quadrupole_coupling_size_MHz": 0.192, "highest_NQR_line_MHz": 0.145}, "H11": {"Vzz_1e21_V_per_m2": 2.87, "asymmetry": 0.03, "isotope": "2H", "quadrupole_coupling_size_MHz": 0.198, "highest_NQR_line_MHz": 0.151}, "H12": {"Vzz_1e21_V_per_m2": 2.78, "asymmetry": 0.03, "isotope": "2H", "quadrupole_coupling_size_MHz": 0.192, "highest_NQR_line_MHz": 0.145}, "H13": {"Vzz_1e21_V_per_m2": 2.58, "asymmetry": 0.05, "isotope": "2H", "quadrupole_coupling_size_MHz": 0.178, "highest_NQR_line_MHz": 0.136}, "H14": {"Vzz_1e21_V_per_m2": 2.75, "asymmetry": 0.02, "isotope": "2H", "quadrupole_coupling_size_MHz": 0.19, "highest_NQR_line_MHz": 0.144}, "H15": {"Vzz_1e21_V_per_m2": 2.7, "asymmetry": 0.02, "isotope": "2H", "quadrupole_coupling_size_MHz": 0.187, "highest_NQR_line_MHz": 0.141}, "H16": {"Vzz_1e21_V_per_m2": 3.19, "asymmetry": 0.16, "isotope": "2H", "quadrupole_coupling_size_MHz": 0.221, "highest_NQR_line_MHz": 0.174}, "O": {"Vzz_1e21_V_per_m2": -16.0, "asymmetry": 0.9, "Vzz_axis": "at 89° to the line to its nearest atom, an H", "isotope": "17O", "quadrupole_coupling_size_MHz": 9.91, "highest_NQR_line_MHz": 2.67}}}, "structure": {"cell": {"a": 10.27, "c": 6.343}, "sites": [["C", "3a", 0.0214, 0.4621, -0.0135], ["C", "3a", 0.1204, 0.4801, 0.4175], ["C", "3a", 0.1222, 0.36, 0.2725], ["C", "3a", 0.1384, 0.4149, 0.0457], ["C", "3a", 0.2309, 0.0594, 0.2072], ["C", "3a", 0.2881, 0.1508, 0.8411], ["C", "3a", 0.2984, 0.0456, 0], ["C", "3a", 0.4509, 0.0506, 0.04], ["C", "3a", 0.529, 0.4591, 0.5067], ["H", "3a", 0.0223, 0.2439, 0.658], ["H", "3a", 0.0765, 0.5697, 0.9039], ["H", "3a", 0.1287, 0.3272, 0.9381], ["H", "3a", 0.118, 0.0422, 0.181], ["H", "3a", 0.1199, 0.7988, 0.9752], ["H", "3a", 0.1472, 0.4722, 0.5815], ["H", "3a", 0.187, 0.597, 0.3654], ["H", "3a", 0.1702, 0.1196, 0.8186], ["H", "3a", 0.2523, 0.5101, 0.0252], ["H", "3a", 0.3007, 0.1717, 0.2741], ["H", "3a", 0.3346, 0.1503, 0.6874], ["H", "3a", 0.3475, 0.2665, 0.9002], ["H", "3a", 0.4102, 0.3806, 0.5436], ["H", "3a", 0.4413, 0.0594, 0.541], ["H", "3a", 0.5234, 0.1259, 0.1643], ["H", "3a", 0.6018, 0.3164, 0.5649], ["O", "3a", 0.5965, 0.3726, 0.4426]], "relaxed_in": "r²SCAN+rVV10", "starting_structure": "a measured one from the Crystallography Open Database"}, "ground_state": {"method": "r²SCAN+rVV10", "program": "dft", "energy_above_hull_meV_per_atom": 115, "magnetic_order": "none"}, "notes_on_the_results": {"notes": ["By Löwdin's projections, O's p orbital along the axis of Vzz holds 1.92 electrons, and the two across it 1.50 each on average. These counts move charge from anions to cations, so they compare only between sites with like neighbours, and to about 0.03 electron. In our tests such counts followed large changes of a gradient, but not always those of about 10%.", "Where the asymmetry is near 1, Vzz's sign and axis say little.", "The remaining notes are on the crystal's structure and ground state.", "Its volume ends 8% smaller than in the measured structure from which it began. The calculation leaves out thermal and zero-point expansion."]}, "run_times": {"this_property": ["r²SCAN+rVV10 single point with electric field gradients (78 atoms, 72 k-points): 20 s on 16 vCPUs (AMD EPYC).", "r²SCAN+rVV10 single point (78 atoms, 72 k-points): 34 s on 16 vCPUs (AMD EPYC).", "Together these used 14 vCPU-minutes."]}}